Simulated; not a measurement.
{"subject": "AlSb with S on 1.56% of the Sb sites (2.7×10²⁰ cm⁻³)", "series": ["Dopants on 1.56% of the Sb sites of AlSb (2.7×10²⁰ cm⁻³)", "S on Sb in AlSb"], "host": {"name": "AlSb", "space_group": "F-43m", "conventional_vectors_ang": {"a": [6.158, 0.0, 0.0], "b": [0.0, 0.0, 6.158], "c": [0.0, -6.158, 0.0]}, "about": "Its lattice was relaxed beforehand in our DFT code, with r²SCAN+rVV10.", "conduction_edge_at": "0.88 of the way from Γ to X", "valence_edge_at": "Γ"}, "cell": {"about": "One neutral dopant in a periodic cell with the undoped lattice, so the dopants form an ordered array, all of them substitutional, with no pairs, clusters or compensating defects. It doesn't show whether so much can be dissolved, or how much of it would be active in a real sample. In particular, one neutral dopant can't form a negative DX centre by taking another's electron.", "formula": "Al64Sb63S", "nearest_dopants_apart_ang": 17.4, "vectors_ang": [[0.0, 12.316, 12.316], [12.316, 0.0, 12.316], [12.316, 12.316, 0.0]]}, "structure": {"method": "r²SCAN in VASP 6.6.1 (our patched build), on a k-mesh of 3×3×3, through Γ, with our own optimiser. PBEsol first relaxed 6 starts with no symmetry in a cell of 64 atoms: the dopant on its site, with its neighbours moved out or in, with a bond broken in either of two ways, and shaken. r²SCAN then relaxed the lowest few there, each with the symmetry that it nearly had, and the best once more with no symmetry and a bond stretched. The lowest, and up to three others that might be lower at this concentration, were then relaxed in this cell. A form with less symmetry is taken only if it's lower by about 0.03 eV. In r²SCAN, a dopant whose valence differs from the replaced atom's began with a moment, and unless one is given lost it, or was lower without it. A hybrid's own relaxation, which wasn't run, might trap a carrier that this leaves free.", "site": "Sb site, beside 4 Al", "point_group": "-43m", "keeps_the_site's_symmetry": true, "dopant's_move_ang": 0.0, "bonds_ang": ["Al 2.518", "Al 2.518", "Al 2.518", "Al 2.518"], "the_replaced_atom's_bonds_ang": ["Al 2.667", "Al 2.667", "Al 2.667", "Al 2.667"], "atoms_near_the_dopant_ang": ["S 0.000 0.000 0.000", "Al -1.454 1.454 1.454", "Al -1.454 -1.454 -1.454", "Al 1.454 1.454 -1.454", "Al 1.454 -1.454 1.454"]}, "lattice_strain": {"method": "r²SCAN in VASP 6.6.1 (our patched build): the doped cell's stress, less the undoped cell's and corrected for the plane waves' cutoff and the forces left on its atoms, over the host's stiffness. This is the strain that would free the cell, to first order, averaged over the dopant's orientations. It includes the free carriers' own effect. The bands below are at the undoped lattice, and the gap's further change is the undoped host's under this strain, in r²SCAN.", "known_error": "Against measured lattices, for 17 dopants in Si, Ge, diamond, GaAs, GaSb and two oxides, the median error in the strain over the dopants' density was 0.25 Å³, or 9%, with every sign right, which passed our check. In those oxides, Nb's in SrTiO₃ was 1% too large, and Sn's in In₂O₃ 37% too small. It has no layered host.", "mean_linear_strain_percent": -0.152, "linear_strain_over_the_dopants'_density_ang3": -5.66, "gap's_further_change_eV": -0.006}, "bands": {"method": "Each method is a self-consistent run in VASP 6.6.1 (our patched build) on the structure above, with a Gaussian smearing of 0.08 eV and no spin–orbit coupling. Our own script unfolds its orbitals by projecting them on the host's Bloch states. A doped cell's band edge is where most of the weight of the host's edge state has gone, so the dopant's own states may lie in the gap beyond it. Where the dopant splits degenerate states, an edge or valley is the mean of those that fold onto one k-point of the cell. Changes are from the same cell with no dopant, and an edge's own shift is against the mean potential at the cores of the host's atoms beyond the dopant's neighbours. A share on an atom is that of the weight within all the atoms' spheres. Carriers count as free where over half of their orbital (or 35%, if that gives a whole number of them) lies on the host's few states nearest the edge, or nearly all on its nearest dozen, and the edge itself holds some. Two filled orbitals that share one such state evenly count as one. The plane waves reach 330 eV, with the PAW files Al_GW, S_GW and Sb_GW.", "known_error": "Which of a dopant's carriers are bound, and its own levels, weren't checked against measurements, and one dopant in a cell can't be a mixture of charge states. Mo on 6.25% of In₂O₃'s In sites has no free electrons here in HSE06, though measured Mo-doped films have 2 to 5×10²⁰ cm⁻³. In our tests on F in ZnO and Al in Si, a cutoff of 620 eV with finer grids moved the meta-GGAs' change of gap, Fermi level and mass by at most 1%. For Al in 54 atoms of Si, a finer k-mesh moved HSE06's by 3%, 1% and under 1%. The array's shape matters. For 147 dopants in two shapes of cell, scaled to one concentration, r²SCAN's change of gap differed by a median of 0.012 eV (28% of it), and for one in ten by over 0.04 eV, or more than its own size.", "r²SCAN, a meta-GGA": {"k_mesh": "3×3×3, through Γ", "spin": "It was started with a moment, and lost it.", "outcome": "The dopant mixes so strongly with the host's conduction band that its electrons are neither clearly free nor clearly bound, so they are given no number, Fermi level or mass.", "undoped_gap_eV": 1.469, "conduction_edge": {"note": "It isn't well defined, since the dopant spreads its weight over levels that lie well apart.", "split_between": [{"shift_eV": -0.143, "weight_percent": 29}, {"shift_eV": 0.036, "weight_percent": 68}]}, "valence_edge": {"shift_eV": -0.022, "weight_kept_percent": 97, "on_the_dopant_percent": 0.2}, "next_valleys": [{"band": "conduction", "at": "L", "from_the_edge_when_undoped_eV": 0.229, "change_eV": null}, {"band": "conduction", "at": "Γ", "from_the_edge_when_undoped_eV": 0.626, "change_eV": null}]}, "TASK, a meta-GGA made for band gaps": {"k_mesh": "3×3×3, through Γ", "spin": "It was started with a moment, and lost it.", "outcome": "The dopant mixes so strongly with the host's conduction band that its electrons are neither clearly free nor clearly bound, so they are given no number, Fermi level or mass.", "undoped_gap_eV": 2.083, "conduction_edge": {"note": "It isn't well defined, since the dopant spreads its weight over levels that lie well apart.", "split_between": [{"shift_eV": -0.144, "weight_percent": 38}, {"shift_eV": 0.04, "weight_percent": 57}]}, "valence_edge": {"shift_eV": -0.021, "weight_kept_percent": 97, "on_the_dopant_percent": 0.2}, "next_valleys": [{"band": "conduction", "at": "L", "from_the_edge_when_undoped_eV": 0.373, "change_eV": null}, {"band": "conduction", "at": "Γ", "from_the_edge_when_undoped_eV": 0.956, "change_eV": null}]}, "LAK, a meta-GGA made for gaps and bonding": {"k_mesh": "3×3×3, through Γ", "spin": "It was started with a moment, and lost it.", "outcome": "The dopant mixes so strongly with the host's conduction band that its electrons are neither clearly free nor clearly bound, so they are given no number, Fermi level or mass.", "undoped_gap_eV": 1.645, "conduction_edge": {"note": "It isn't well defined, since the dopant spreads its weight over levels that lie well apart.", "split_between": [{"shift_eV": -0.149, "weight_percent": 26}, {"shift_eV": 0.034, "weight_percent": 71}]}, "valence_edge": {"shift_eV": -0.023, "weight_kept_percent": 97, "on_the_dopant_percent": 0.2}, "next_valleys": [{"band": "conduction", "at": "L", "from_the_edge_when_undoped_eV": 0.216, "change_eV": null}, {"band": "conduction", "at": "Γ", "from_the_edge_when_undoped_eV": 0.706, "change_eV": null}]}, "no_result": {"HSE06": "It wasn't run in this cell."}}, "run_times": ["PBEsol relaxation of a doped cell in VASP, 6 runs (64 atoms): 208 to 713 s each on 8 vCPUs (AMD EPYC).", "r²SCAN relaxation of a doped cell in VASP (64 atoms): 441 s on 16 vCPUs (Intel Xeon).", "r²SCAN relaxation of a doped cell in VASP, 3 runs (64 to 128 atoms): 960 to 1,130 s each on 32 vCPUs (AMD EPYC).", "r²SCAN bands of the doped cell in VASP, 2 runs (128 atoms): 2,097 to 2,959 s each on 32 vCPUs (AMD EPYC).", "r²SCAN bands of the undoped cell in VASP (128 atoms): 1,173 s on 32 vCPUs (AMD EPYC).", "TASK bands of the doped cell in VASP (128 atoms): 4,308 s on 32 vCPUs (AMD EPYC).", "TASK bands of the undoped cell in VASP (128 atoms): 1,340 s on 32 vCPUs (AMD EPYC).", "LAK bands of the doped cell in VASP (128 atoms): 3,455 s on 32 vCPUs (AMD EPYC).", "LAK bands of the undoped cell in VASP (128 atoms): 1,314 s on 32 vCPUs (Intel Xeon).", "r²SCAN stress of the doped cell in VASP (128 atoms): 3,694 s on 32 vCPUs (Intel Xeon).", "r²SCAN stress of the undoped cell in VASP (128 atoms): 1,683 s on 32 vCPUs (AMD EPYC)."]}